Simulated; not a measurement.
{"formula": "Cu2MgSiTeSe3", "space_group": "Cm", "property": "point defect", "of": {"defect": "F on Se's site", "site": ["Se", "2a", 0.885, 0, 0.7397]}, "method": {"name": "DD-RSH-CAM supercell at one k-point, with the atoms held where r²SCAN left them after a search in PBEsol, and corrected for its size", "program": "VASP 6.6.1, with our DFT code for the band gap and the permittivities, and pydefect 0.10.1 for the correction", "known_error": "Seventeen donors' levels were 0.19 eV from measured ones on average, but the six deeper than 0.1 eV were 0.4 off and the worst 1.7."}, "notes": ["Charges from +1 to −1 were calculated, in a supercell of 48 atoms whose images lie 10.7 Å apart. There, at one mean-value k-point, away from Γ, VASP relaxed twelve defect structures with PBEsol, and then, with r²SCAN, the best at each charge that the defect held. A relaxation stops, often at its first step in the second functional, once it is predicted to gain under 4 meV more in the first or 8 meV in the second, and that gain is counted. One that runs out of steps may have up to 50 meV left. The size correction (after Kumagai and Oba) uses a static permittivity of 9.5 to 10.0 by axis. Of two sites it is on the one that is lowest at a charge of +1, by 0.23 eV in PBEsol. Its other charges were started only there, and on another site its levels may differ.", "Only the nearest neighbours are listed, so longer bonds may be left out.", "The remaining notes are on the crystal's structure and ground state.", "r²SCAN puts Cu's and Ag's filled d levels too high, so such a compound's gap is typically 0.6 to 1.1 eV too narrow, and can close."], "structure": {"cell": {"a": 8.221, "b": 8.182, "c": 6.846, "beta": 125.95}, "sites": [["Cu", "4b", 0, 0.2374, 0], ["Mg", "2a", 0.4959, 0, 0.4671], ["Si", "2a", 0.9797, 0, 0.4823], ["Te", "2a", 0.3571, 0, 0.7535], ["Se", "2a", 0.885, 0, 0.7397], ["Se", "4b", 0.3611, 0.2746, 0.2292]], "relaxed_in": "r²SCAN", "starting_structure": "a calculated one from the Open Quantum Materials Database"}, "values": {"host_band_gap_eV": 2.27, "stable_charges": [1, -1], "transition_levels": [{"charges": "+1/-1", "above_valence_band_eV": 1.48, "below_conduction_band_eV": 0.79}]}, "ground_state": {"method": "r²SCAN", "program": "our DFT code", "energy_above_hull_meV_per_atom": 49, "magnetic_order": "none"}, "notes_on_the_results": {"notes": ["VASP then ran DD-RSH-CAM on three of the defect's structures and on the perfect cell, with the atoms held. Those are the states that were stable in r²SCAN or might become so, and the hybrid hasn't tested any other charge. The valence-band top is the perfect cell's highest level, moved by r²SCAN's step from its k-point to the true top, and the gap of 2.3 eV is DD-RSH-CAM's by our DFT code. These values leave out spin–orbit coupling, which narrows the ground state's gap by 0.04 eV. DD-RSH-CAM's share of exact exchange falls from 100% at short range to 13% at long range, which is the inverse of the crystal's electronic permittivity, and is half way between at 0.4 Å. In our tests DD-RSH-CAM gives Cu₂O its measured gap, but makes those of CuCl, CuBr and CuI 0.5 to 0.8 eV too wide.", "As the Fermi level rises through the gap, the defect's charge goes from +1 to −1. (+1/−1) lies 1.48 eV above the valence-band top and 0.79 eV below the conduction-band bottom. It takes more than one electron at once (negative U), and there the charge 0 lies 0.58 eV higher.", "Counting from the valence-band top, the study from r²SCAN's energies, in HSE06's gap of 1.8 eV, has (+1/−1) at 1.08 eV. That puts (+1/−1) 0.70 eV below HSE06's conduction-band bottom.", "At a charge of +1, it has 1 Si at 1.72 Å and 1 Mg at 2.05 Å, where Se had 1 Si at 2.31 Å, 2 Cu at 2.42 Å and 1 Mg at 2.59 Å (of which 2 Cu are now 3.83 Å away), and lies 1.1 Å off the site. At a charge of −1, it has 1 Mg at 1.87 Å and 2 Cu at 2.29 Å, where Se had 1 Si at 2.31 Å, 2 Cu at 2.42 Å and 1 Mg at 2.59 Å (of which 1 Si is now 3.14 Å away), and lies 1.0 Å off the site, and one Mg atom has moved 0.9 Å towards the defect's site."]}, "run_times": {"this_property": ["Our DFT code, r²SCAN DFPT permittivity and Born charges with their ground state (8 atoms, 128 k-points, 432-point k-mesh for the density and further k-points of its own for the field's response): 2.2 min on 16 vCPUs (Intel Xeon).", "Our DFT code, RPA@r²SCAN dielectric matrix at one q-point with its ground state (8 atoms, 4 k-points, 778 empty bands, 150 eV screening cutoff): 23 s on 16 vCPUs (AMD EPYC).", "Our DFT code, DD-RSH-CAM single point (8 atoms, 75 k-points): 1.9 min on 16 vCPUs (AMD EPYC).", "Our DFT code, DD-RSH-CAM's screened stand-in single point with band energies (8 atoms, 75 k-points, bands at 4 k-points): 2.5 min on 16 vCPUs (AMD EPYC).", "Our DFT code, r²SCAN single point (8 atoms, 60 k-points): 10 s on 4 vCPUs (AMD EPYC).", "Our DFT code, HSE06 single point with band energies (8 atoms, 75 k-points, bands at 4 k-points): 1.7 min on 16 vCPUs (AMD EPYC).", "Our DFT code, r²SCAN single point with band energies (8 atoms, 5×5×5 k-mesh, bands at 4 k-points): 16 s on 4 vCPUs (AMD EPYC).", "Our DFT code, r²SCAN DFPT Γ-point phonons, permittivity and Born charges with their ground state (8 atoms, 128 k-points, 432-point k-mesh for the density and further k-points of its own for the field's response): 2.3 min on 16 vCPUs (AMD EPYC).", "pydefect, finite-size charge corrections, 16 runs: 2 to 4 s each on 4 vCPUs, summing to 43 s.", "Its runs, timed or not, include those on the perfect crystal, and the semilocal search for the defect's structures."]}}